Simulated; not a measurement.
{"formula": "NiGaIO6", "space_group": "P-31c", "property": "effective masses", "method": {"name": "r²SCAN without spin–orbit coupling or phonons, as the bare bands' conductivity masses, averaged over each edge's carriers at 300 K", "program": "The DFT code and BoltzTraP2 26.3.1", "known_error": "We have no test on magnets or on bands as narrow as its holes', whose masses depend strongly on the functional, and whose real carriers often hop as small polarons."}, "notes": ["A carrier's mass is the harmonic mean over directions.", "The distance to the next band is the least at one k-point, among the states within 0.1 eV of the edge.", "The moments are held in their order, which a real crystal may have lost at 300 K. Another order, even of nearly the same energy, can halve or double a heavy mass.", "Coordinates of k are in the reciprocal axes of the conventional cell.", "The remaining notes are on the crystal's structure and ground state.", "r²SCAN can choose the wrong magnetic order, or give one to a crystal that really has none."], "caution": "Some of these results are doubtful; see the notes after them.", "values": {"electron_mass_mₑ": 0.41, "electron_masses_by_direction_mₑ": {"in the ab plane": 0.39, "along c": 0.45}, "electron_density_of_states_mass_mₑ": 0.39, "effective_density_of_conduction_states_at_300_K_per_cm3": 6.2e+18, "conduction_bottom_at": "Γ", "distance_to_the_next_conduction_band_of_its_spin_eV": 0.91, "hole_mass_mₑ": 6.4, "hole_masses_by_direction_mₑ": {"in the ab plane": 12, "along c": 3.3}, "hole_density_of_states_mass_mₑ": 16, "effective_density_of_valence_states_at_300_K_per_cm3": 1.6e+21, "valence_top_at": "near k = (0.62, −0.29, 0.2)", "distance_to_the_next_valence_band_of_its_spin_eV": 0.16}, "structure": {"cell": {"a": 5.005, "c": 8.828}, "sites": [["Ni", "2b", 0, 0, 0], ["Ga", "2c", "1/3", "2/3", 0.25], ["I", "2d", "2/3", "1/3", 0.25], ["O", "12i", 0.0128, 0.3588, 0.6319]], "relaxed_in": "r²SCAN", "starting_structure": "a calculated one from the Alexandria database"}, "ground_state": {"method": "r²SCAN", "program": "dft", "energy_above_hull_meV_per_atom": 30, "magnetic_order": "antiferromagnetic"}, "notes_on_the_results": {"notes": ["The gap of these bands, 2.07 eV, is well under HSE06's, 3.61, but HSE06 can overstate the gaps of such compounds, so either may be the nearer.", "The remaining notes are on the crystal's structure and ground state.", "Without a U, the gap in r²SCAN of a compound with moments on an open d shell can be several times too narrow."]}, "run_times": {"this_property": ["r²SCAN single point with band energies, 6 runs (18 atoms, 320 k-points, spin-polarised): from 13 s (bands at 1 k-point) to 80 s (bands at 301 k-points) on 16 vCPUs (Intel Xeon), summing to 4.4 min.", "BoltzTraP2, band interpolation and Boltzmann transport (18 atoms, 12 bands, 363 irreducible k-points): 10 s on 4 vCPUs (AMD EPYC).", "Together these used 71 vCPU-minutes."]}}